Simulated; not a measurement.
{"formula": "Ag2W2O7", "space_group": "P-1", "property": "point defect", "of": {"defect": "Cl on O's site", "site": ["O", "2i", 0.1654, 0.5052, 0.6983]}, "method": {"name": "HSE06 supercell at one k-point, with the atoms held where r²SCAN left them after a search in PBEsol, and corrected for its size", "program": "VASP 6.6.1, with our DFT code for the band gap and the permittivities, and pydefect 0.10.1 for the correction"}, "notes": ["Only the nearest neighbours are listed, so longer bonds may be left out.", "In such a compound of W, HSE06's gap may be too wide as well as too narrow, and the levels' depths err with it.", "The remaining notes are on the crystal's structure and ground state.", "r²SCAN puts Cu's and Ag's filled d levels too high, so such a compound's gap is typically 0.8 to 1.5 eV too narrow, and can close."], "caution": "The crystal's structure or ground state is in some doubt; see the notes after the results.", "structure": {"cell": {"a": 6.014, "b": 7.084, "c": 7.605, "alpha": 72.55, "beta": 85.53, "gamma": 76.52}, "sites": [["Ag", "2i", 0.2212, 0.2132, 0.2452], ["Ag", "2i", 0.2237, 0.835, 0.539], ["W", "2i", 0.2321, 0.2465, 0.7239], ["W", "2i", 0.2254, 0.7906, 0.046], ["O", "2i", 0.0733, 0.7865, 0.2954], ["O", "2i", 0.1075, 0.1426, 1.0018], ["O", "2i", 0.1654, 0.5052, 0.6983], ["O", "2i", 0.2771, 0.5361, 0.0686], ["O", "2i", 0.2987, 0.9016, 0.8046], ["O", "2i", 0.3424, 0.2271, 0.5051], ["O", "2i", 0.482, 0.816, 0.1536]], "relaxed_in": "r²SCAN", "starting_structure": "a measured one from the Crystallography Open Database"}, "values": {"host_band_gap_eV": 2.86, "stable_charges": [1, 0, -1], "transition_levels": [{"charges": "+1/0", "above_valence_band_eV": 2.13, "below_conduction_band_eV": 0.73}, {"charges": "0/-1", "above_valence_band_eV": 2.7, "below_conduction_band_eV": 0.16}]}, "ground_state": {"method": "r²SCAN", "program": "our DFT code", "energy_above_hull_meV_per_atom": 0, "magnetic_order": "none"}, "notes_on_the_results": {"notes": ["Charges from +1 to −1 were calculated, in a supercell of 88 atoms whose images lie 10.1 Å apart. There, at one mean-value k-point, away from Γ, VASP relaxed twelve defect structures with PBEsol, and then, with r²SCAN, the best at each charge that the defect held. A relaxation stops, often at its first step in the second functional, once it is predicted to gain under 4 meV more in the first or 8 meV in the second, and that gain is counted. One that runs out of steps may have up to 50 meV left. The size correction (after Kumagai and Oba) uses a static permittivity of 10 to 21 by axis. Of three sites it is on the one that is lowest at a charge of +1, by 0.45 and 0.80 eV in PBEsol. Its other charges were started only there, and on another site its levels may differ. Of the seven sites that O has, only three were calculated.", "VASP then ran HSE06 on four of the defect's structures and on the perfect cell, with the atoms held. Those are the states that were stable in r²SCAN or might become so, and the hybrid hasn't tested any other charge. The valence-band top is the perfect cell's highest level, moved by r²SCAN's step from its k-point to the true top, and the gap of 2.9 eV is HSE06's by our DFT code. These values leave out spin–orbit coupling, which narrows the ground state's gap by 0.03 eV.", "As the Fermi level rises through the gap, the defect's charge goes from +1 to 0, then −1. (+1/0) lies 2.13 eV above the valence-band top and 0.73 eV below the conduction-band bottom. (0/−1) lies 2.70 eV above the valence-band top and 0.16 eV below the conduction-band bottom.", "Counting from the valence-band top, the study from r²SCAN's energies, in the same gap, has (+1/0) at 2.12 eV; (0/−1) unsettled at 2.66 eV. That study's energy at a charge of 0 isn't plain r²SCAN's, whose self-interaction tends to spread a carrier. The trapped electron's energy is taken from its orbital, as calculated in the same structure without that carrier.", "At a charge of +1, it has 1 W at 2.33 Å and 2 Ag at 2.59 to 2.82 Å, where O had 1 W at 1.74 Å and 2 Ag at 2.38 to 2.79 Å. At a charge of 0, with one unpaired electron and 69% of the atoms' spin on one W, it has 1 W at 2.35 Å and 2 Ag at 2.57 to 2.79 Å, where O had 1 W at 1.74 Å and 2 Ag at 2.38 to 2.79 Å, and lies 0.3 Å off the site. At a charge of −1, it has 1 W at 2.41 Å, 2 Ag at 2.56 to 2.82 Å and 2 O at 2.86 to 2.93 Å, where O had 1 W at 1.74 Å, 2 Ag at 2.38 to 2.79 Å and 2 O at 2.75 Å.", "With self-interaction taken out, the study in r²SCAN traps an electron 0.74 eV from the conduction-band bottom, at a charge of 0. Methods can differ by half an eV or more on such a carrier, even on one structure.", "The remaining notes are on the crystal's structure and ground state.", "The crystal's relaxation moved far from the starting structure."], "on_the_method": {"known_error": "Twenty donors' levels were 0.13 eV from measured ones on average, but the eight deeper than 0.1 eV were 0.3 off and the worst 1.2."}}, "run_times": {"this_property": ["Our DFT code, r²SCAN single point (22 atoms, 36 k-points): 13 s on 4 vCPUs (Intel Xeon 6975P-C).", "Our DFT code, HSE06 single point with band energies (22 atoms, 36 k-points, bands at 1 k-point): 2.8 min on 16 vCPUs (AMD EPYC).", "Our DFT code, r²SCAN single point with band energies (22 atoms, 72 k-points, bands at 4 k-points): 19 s on 4 vCPUs (AMD EPYC 9R45).", "Our DFT code, r²SCAN DFPT Γ-point phonons, permittivity and Born charges with their ground state (22 atoms, 60 k-points, further k-points of its own for the field's response): 10 s on one H100 GPU.", "pydefect, finite-size charge corrections, 16 runs: 2 to 3 s each on 4 vCPUs, summing to 38 s.", "Its runs, timed or not, include those on the perfect crystal, and the semilocal search for the defect's structures."]}}